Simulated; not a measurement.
{"formula": "Cs2PdI2Br4", "space_group": "I4/mmm", "property": "lattice thermal conductivity", "of": {"temperature_K": 300}, "method": {"name": "the phonons' Boltzmann equation with three-phonon, four-phonon and isotope scattering, and wave-like tunnelling between branches, on forces from r²SCAN+rVV10", "program": "The DFT code, phono3py 4.13 and FourPhonon 1.3, with our own scripts for the force constants", "known_error": "In our test of r²SCAN near 300 K on 7 crystals with such strongly damped phonons, it was typically a factor of 1.4 from the measured value, and mostly too low."}, "notes": ["The conductivity is a mean over directions, for the perfect lattice as it is at 0 K, whether or not that survives to this temperature.", "The force constants were fitted to the forces in 86 randomly displaced supercells, with Born charges found by perturbation theory with r²SCAN.", "The strongest bonds set the cubic forces' share, which says little of a loosely held atom.", "The carriers' medians are weighted by the heat that each mode carries, and that of the free path needn't be the product of the other two. These medians follow whichever modes still carry the heat, so more scattering can raise them.", "Branches are counted from the lowest at each wavevector.", "The phonons' mesh has 1,134 wavevectors, and a listed mode's share of the heat is that of all its equivalent wavevectors together. The modes nearest Γ also stand for the longer waves that the mesh misses, so their shares, and those of the lowest frequencies, depend on the mesh. The four-phonon rates are sampled at random, so the lifetime and share of a mode that is scattered mostly that way can be far off.", "Tunnelling between branches is in the conductivity, and is left out of the shares of the heat and of the medians.", "Wavevectors q are in the reciprocal axes of the conventional cell.", "The values leave out spin–orbit coupling.", "The remaining notes are on the crystal's structure and ground state.", "With spin–orbit coupling a gap in r²SCAN+rVV10 is usually too narrow, so it needn't be nearer the real one than the gap without."], "caution": "Some of these results are doubtful; see the notes after them.", "structure": {"cell": {"a": 8.414, "c": 8.889}, "sites": [["Cs", "4d", 0, 0.5, 0.25], ["Pd", "2a", 0, 0, 0], ["I", "4e", 0, 0, 0.3382], ["Br", "8h", 0.2066, 0.2066, 0]], "relaxed_in": "r²SCAN+rVV10", "starting_structure": "a measured one from the Crystallography Open Database"}, "values": {"conductivity_W_per_m_K": 0.46, "conductivity_by_axis_W_per_m_K": {"a": 0.45, "b": 0.45, "c": 0.48}, "isotopically_pure_conductivity_W_per_m_K": 0.46, "conductivity_in_100_nm_grains_W_per_m_K": 0.43, "conductivity_by_axis_within_one_100_nm_grain_W_per_m_K": {"a": 0.41, "b": 0.41, "c": 0.46}, "frequency_below_which_heat_is_carried_in_100_nm_grains_cm-1": {"50%": 28, "90%": 57}, "percent_of_heat_by_the_lowest_three_branches_in_100_nm_grains": 64, "lattice_thermal_diffusivity_mm2_per_s": 0.39, "isochoric_heat_capacity_MJ_per_m3_K": 1.16, "heat_carriers": {"median_free_path_nm": 4.6, "median_speed_km_per_s": 1.4, "median_lifetime_ps": 3.4, "percent_of_heat_capacity_that_carries_half_the_heat": 2.4}, "frequency_below_which_heat_is_carried_cm-1": {"50%": 27, "90%": 55}, "percent_of_heat_by_frequency_cm-1": {"0 to 10": 9, "10 to 20": 25, "20 to 30": 23, "30 to 40": 18, "40 to 50": 13, "50 to 60": 5, "60 to 70": 3, "over 70": 4}, "percent_of_heat_by_branch": {"1": 23, "2": 26, "3": 18, "4": 5, "5": 6, "6": 4, "7 to 27": 18}, "modes_that_carry_the_most_heat": [{"branch": 3, "at": "q = (1/9, 0, 0)", "equivalent_wavevectors": 4, "frequency_cm-1": 10, "speed_km_per_s": 2.3, "lifetime_ps": 30, "percent_of_heat": 3.5}, {"branch": 2, "at": "q = (1/9, 0, 0)", "equivalent_wavevectors": 4, "frequency_cm-1": 8, "speed_km_per_s": 1.9, "lifetime_ps": 30, "percent_of_heat": 2.4}, {"branch": 1, "at": "q = (1/9, 0, 1/7)", "equivalent_wavevectors": 8, "frequency_cm-1": 9, "speed_km_per_s": 1.8, "lifetime_ps": 13, "percent_of_heat": 1.9}, {"branch": 3, "at": "q = (1/9, 1/9, 0)", "equivalent_wavevectors": 4, "frequency_cm-1": 18, "speed_km_per_s": 2.8, "lifetime_ps": 11, "percent_of_heat": 1.7}, {"branch": 2, "at": "q = (2/9, 1/9, 0)", "equivalent_wavevectors": 8, "frequency_cm-1": 12, "speed_km_per_s": 2.0, "lifetime_ps": 12, "percent_of_heat": 1.7}, {"branch": 1, "at": "q = (2/9, 1/9, 1/7)", "equivalent_wavevectors": 16, "frequency_cm-1": 13, "speed_km_per_s": 1.8, "lifetime_ps": 7.9, "percent_of_heat": 1.6}, {"branch": 2, "at": "q = (1/9, 0, 1/7)", "equivalent_wavevectors": 8, "frequency_cm-1": 10, "speed_km_per_s": 1.8, "lifetime_ps": 10, "percent_of_heat": 1.4}, {"branch": 3, "at": "q = (1/9, 0, 1/7)", "equivalent_wavevectors": 8, "frequency_cm-1": 16, "speed_km_per_s": 2.6, "lifetime_ps": 4.3, "percent_of_heat": 1.4}], "heat_capacity_weighted_anharmonic_linewidth_percent_of_frequency": 7.4, "that_linewidth_without_four_phonon_scattering_percent": 4.7, "cubic_forces_at_classical_thermal_displacements_percent_of_harmonic": 24, "four_phonon_percent_of_heat_carrying_phonons_scattering": 20, "tunnelling_percent_of_conductivity": 25}, "ground_state": {"method": "r²SCAN+rVV10", "program": "dft", "energy_above_hull_meV_per_atom": 0, "magnetic_order": "none"}, "notes_on_the_results": {"notes": ["The conductivity would be 23% higher without four-phonon scattering, and 1% lower in the relaxation-time approximation.", "Our own correction for the longest sound waves, which phono3py's mesh samples poorly, gives 5% of the conductivity.", "The grains' walls are taken to scatter every phonon. The conductivity in grains includes 0.12 W/(m K) of tunnelling, which was calculated again with the walls' scattering added to the modes' widths. The values by axis within one grain include tunnelling.", "Tunnelling isn't calculated again for the mean values without four-phonon scattering and with one isotope of each element, but is held at 0.12 W/(m K).", "By the fitted force constants, the lowest optical mode at Γ is 30 cm⁻¹, with 70% of its kinetic energy on Cs and 30% on Br; and the lowest mode of the waves that double the cell, at q = (1/2, 1/2, 0), is 20 cm⁻¹, moving the atoms mostly perpendicular to c, with 47% of its kinetic energy on I, 35% on Br and 14% on Pd. Under 40 cm⁻¹ the fit can be off by tens of cm⁻¹, and can hide a weak instability. A mode can be low because its atoms are heavy, so these shares needn't show which atom is held most loosely.", "At 300 K its phonons are strongly damped. Heat then also shifts their frequencies, which is left out, and can change the value by a third or more.", "A separate calculation of its harmonic spectrum, by frozen waves, found no imaginary mode at its own wavevectors.", "The remaining notes are on the crystal's structure and ground state.", "In our tests on compounds of Rh, Ir, Pd, Pt or Au with oxygen or a halogen, so narrow a gap in r²SCAN+rVV10 was typically 45 to 65% narrower than HSE06's, which may itself be too wide."]}, "run_times": {"this_property": ["Drawing of randomly displaced supercells: 1 s on 4 vCPUs (Intel Xeon).", "r²SCAN+rVV10 single point, 90 runs: from 9 s (27 atoms, 2×2×2 k-mesh) to 33 s (45 atoms, 12 k-points) on 16 vCPUs (AMD EPYC), summing to 28 min.", "r²SCAN DFPT permittivity and Born charges with their ground state (9 atoms, 72 k-points, 252-point k-mesh for the density and further k-points of its own for the field's response): 81 s on 16 vCPUs (AMD EPYC).", "phono3py and FourPhonon, phonon Boltzmann transport with three-phonon scattering and randomly sampled four-phonon processes, after a fit of force constants to given forces (9 atoms, 1,134 three-phonon q-points): 3.5 min on 16 vCPUs (AMD EPYC).", "Together these used 8.7 vCPU-hours."]}}